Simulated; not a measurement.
{"formula": "CsPbBiCl6", "space_group": "P312", "property": "refractive index and optical absorption", "method": {"name": "r²SCAN+rVV10 by independent particles, moved to HSE06's gap, without excitons, local fields, phonons or spin–orbit coupling", "program": "dft", "known_error": "In our tests on 54 crystals with direct gaps over 1.2 eV, it missed the refractive index measured below the gap by 3% on average, while Abbe numbers were about a quarter too high, and absorption near the edge was often only half the measured."}, "notes": ["If p, d or f levels of Pb and Bi form a band edge, spin–orbit coupling mixes them, which can brighten a weak or forbidden transition, though not one that parity forbids.", "The onsets share the error of HSE06's gap. In our tests on ten halides of Tl or Pb, HSE06 without spin–orbit coupling missed the measured gap by 0.3 eV on average, either way.", "In our tests on five halides of Tl or Pb, HSE06's gap with the coupling was 0.4 to 1.0 eV narrower than the measured one.", "The remaining notes are on the crystal's structure and ground state.", "Without spin–orbit coupling, the gap in r²SCAN+rVV10 of a compound of Pb, Bi or Po can be far wider than the real one, as it is in PbTe and Bi₂Te₃.", "With spin–orbit coupling a gap in r²SCAN+rVV10 is usually too narrow, so it needn't be nearer the real one than the gap without."], "caution": "Some of these results are doubtful; see the notes after them.", "structure": {"cell": {"a": 7.367, "c": 7.149}, "sites": [["Cs", "1a", 0, 0, 0], ["Pb", "1d", "1/3", "2/3", 0.5], ["Bi", "1f", "2/3", "1/3", 0.5], ["Cl", "6l", 0.3898, 0.0172, 0.7251]], "relaxed_in": "r²SCAN+rVV10", "starting_structure": "a calculated one from the Alexandria database"}, "values": {"refractive_index_at_long_wavelengths": 1.83, "electronic_permittivity": 3.36, "refractive_index_at_589_nm": 1.89, "refractive_index_at_589_nm_by_polarisation": {"across c": 1.89, "along c": 1.87}, "birefringence_at_long_wavelengths": 0.018, "birefringence_at_589_nm": 0.021, "abbe_number": 22, "onset_of_direct_absorption_at_1_per_μm_eV": 4.73, "onset_above_band_gap_eV": 0.27, "onset_of_direct_absorption_at_10_per_μm_eV": 4.95, "direct_absorption_at_589_nm_per_μm": 0, "efficiency_of_an_ideal_solar_cell_0.5_μm_thick_by_direct_absorption_percent": 0.0}, "ground_state": {"method": "r²SCAN+rVV10", "program": "dft", "energy_above_hull_meV_per_atom": 67, "magnetic_order": "none"}, "notes_on_the_results": {"notes": ["Every transition is moved up by 0.54 eV, which makes the least direct gap 4.47 eV, as in HSE06. That is also its band gap.", "The transition across r²SCAN+rVV10's least direct gap, at A, is forbidden or nearly so: its Kane energy 2|p|²/m is under 0.01 eV. The first transition at that point whose mean Kane energy is 1 eV or more lies 0.26 eV higher.", "The polarisations' onsets lie close together: their spread, from where one reaches 1 per μm to where all do, is 0.02 eV.", "Up to 11 eV, the mean ε₂, smoothed by 0.1 eV, has 5 peaks, of which the lowest in energy and the most prominent are 4.7 at 5.5 eV, 8.3 at 6.3 eV, 4.7 at 7.2 eV and 1.4 at 8.4 eV.", "Spin–orbit coupling, which is left out, narrows the least direct gap by 0.90 eV, and may move the onsets by as much."]}, "run_times": {"this_property": ["HSE06 single point with band energies (9 atoms, 3×3×3 k-mesh, bands at 5 k-points): 21 s on 16 vCPUs (AMD EPYC).", "r²SCAN+rVV10 single point with independent-particle optics (9 atoms, 4×4×4 k-mesh, 97 bands, k·p interpolation between the k-points): 60 s on 4 vCPUs (Intel Xeon).", "r²SCAN+rVV10 single point with independent-particle optics (9 atoms, 4×4×4 k-mesh, 1 k-point for the optics, 27 empty bands): 39 s on 4 vCPUs (Intel Xeon).", "Together these used 12 vCPU-minutes."]}}